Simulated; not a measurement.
{"formula": "Ca3YNi8", "space_group": "R3m", "property": "Bader charges", "method": {"name": "r²SCAN, with Bader's analysis of the density", "program": "our DFT code", "known_error": "In our tests on over 100 crystals, our DFT code's and VASP's mean charges of an element differed by 0.01 e in the median, and by about 0.3 e at most, in perchlorates, where our DFT code's match a calculation with all the electrons."}, "notes": ["A Bader charge is not an oxidation state: in a salt it's usually smaller, and in an alloy it also counts how the atoms share the space.", "Our own script averages the atoms' charges, and gives any maximum of the density on a bond between two like atoms of a non-metal or metalloid to those atoms.", "Electrons between the atoms, as in an electride, count as an atom's unless the density has a maximum there."], "caution": "The crystal's structure or ground state is in some doubt; see the notes after the results.", "structure": {"cell": {"a": 5.035, "c": 24.662}, "sites": [["Ca", "3a", 0, 0, 0], ["Ca", "3a", 0, 0, 0.1237], ["Ca", "3a", 0, 0, 0.4955], ["Y", "3a", 0, 0, 0.6219], ["Ni", "3a", 0, 0, 0.3102], ["Ni", "3a", 0, 0, 0.8102], ["Ni", "9b", 0.1652, 0.8348, 0.8947], ["Ni", "9b", 0.1681, 0.8319, 0.3924]], "relaxed_in": "r²SCAN", "starting_structure": "a calculated one from the Alexandria database"}, "values": {"mean_charges_e": {"Ca": 1.24, "Y": 1.53, "Ni": -0.66}, "mean_basin_volumes_Å3": {"Ca": 12.4, "Y": 14.8, "Ni": 16.1}}, "ground_state": {"method": "r²SCAN", "program": "our DFT code", "energy_above_hull_meV_per_atom": 22, "magnetic_order": "ferromagnetic", "kind_of_order_is_decided_in_this_method": false}, "notes_on_the_results": {"notes": ["The remaining notes are on the crystal's structure and ground state.", "The magnetic order is undecided, since the lowest states are too close to rank with confidence. DFT often gives a metal weak moments that the real one lacks, so this one's may not be real."]}, "run_times": {"this_property": ["Our DFT code, r²SCAN single point with Bader charges (12 atoms, 500 k-points, spin-polarised): 71 s on 16 vCPUs (AMD EPYC)."]}}